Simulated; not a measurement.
{"formula": "CuHgMn2O6", "space_group": "C2/m", "property": "band gap", "method": {"name": "HSE06, without phonons or spin–orbit coupling, but for the values that name the coupling", "program": "dft", "known_error": "In our tests on 44 magnetic insulators of 3d metals, HSE06 missed the measured gap, mostly an edge of absorption, by 0.7 eV on average, and was usually too wide."}, "notes": ["Whether the gap is direct is judged in the zone of the magnetic cell, which is twice as large as the crystal's primitive cell and folds its bands.", "That is with the moments along c, and is only an estimate, since a magnet's band edges may be other states in the two methods.", "The remaining notes are on the crystal's structure and ground state.", "r²SCAN binds monovalent Cu in oxides too weakly against divalent Cu and the metal, by about 0.1 eV for each Cu atom in our test against measurement. So it makes Cu₂O unstable against CuO and Cu, though the real one is stable.", "r²SCAN+U can choose the wrong magnetic order, or give one to a crystal that really has none."], "structure": {"cell": {"a": 14.701, "b": 2.892, "c": 7.208, "beta": 110.77}, "sites": [["Cu", "2a", 0, 0, 0], ["Hg", "2c", 0, 0, 0.5], ["Mn", "4i", 0.337, 0, 0.1181], ["O", "4i", 0.14, 0, 0.6942], ["O", "4i", 0.1977, 0, 0.0669], ["O", "4i", 0.4653, 0, 0.1401]], "relaxed_in": "r²SCAN+U (U = 1.7 eV on Mn)", "starting_structure": "a calculated one, made by putting other elements into a structure from the Materials Project or the Crystallography Open Database and relaxing it with the learned potential PET-OMat"}, "values": {"band_gap_eV": 2.26, "gap_type": "indirect", "least_direct_gap_eV": 2.62, "band_gap_with_spin_orbit_eV": 2.25, "sizes_of_the_largest_moments_within_atomic_spheres_μB": {"Mn": 2.61, "Cu": 0.71, "O": 0.12}}, "ground_state": {"method": "r²SCAN+U", "program": "dft", "energy_above_hull_meV_per_atom": 33, "band_gap_eV": 0.77, "band_gap_with_spin_orbit_eV": 0.76, "magnetic_order": "antiferromagnetic"}, "notes_on_the_results": {"notes": ["The gap with spin–orbit coupling is HSE06's, less the 0.01 eV that the coupling takes from the gap in r²SCAN+U on this structure."]}, "run_times": {"this_property": ["HSE06 single point with band energies (20 atoms, 40 k-points, bands at 7 k-points, spin-polarised): 3.5 min on 16 vCPUs (Intel Xeon)."]}}